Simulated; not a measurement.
{"formula": "Sr2Pt5Ga4", "space_group": "Fmmm", "property": "electric field gradients and quadrupole couplings", "method": {"name": "r²SCAN", "program": "dft", "known_error": "These runs use's own PAW data, which differ from the ground state's."}, "notes": ["The gradients are for atoms at rest. Vzz is the tensor's principal value of largest size. A coupling is the size of eQVzz/h, for the isotope's tabulated quadrupole moment Q (Stone, IAEA, INDC(NDS)-0833, 2021). A site's number counts its element's sites in the structure's order.", "Spin–orbit coupling is left out, which can move the gradients at and beside Pt. In our tests it moved some heavy elements' by next to nothing, and Bi's in Bi₂Se₃ by over half."], "caution": "Some of these results are doubtful; see the notes after them.", "values": {"sites": {"Sr": {"Vzz_1e21_V_per_m2": -3.49, "asymmetry": 0.56, "isotope": "87Sr", "quadrupole_coupling_size_MHz": 25.8, "highest_NQR_line_MHz": 4.19}, "Pt1": {"Vzz_1e21_V_per_m2": 4.31, "asymmetry": 0.76, "Vzz_axis": "along a"}, "Pt2": {"Vzz_1e21_V_per_m2": -13.8, "asymmetry": 0.78, "Vzz_axis": "at 51° to its shortest bond (to Ga)"}, "Pt3": {"Vzz_1e21_V_per_m2": 21.7, "asymmetry": 0.49, "Vzz_axis": "along b"}, "Ga": {"Vzz_1e21_V_per_m2": -9.14, "asymmetry": 0.55, "isotope": "69Ga", "quadrupole_coupling_size_MHz": 37.8, "highest_NQR_line_MHz": 19.8}}}, "structure": {"cell": {"a": 5.696, "b": 9.891, "c": 15.317}, "sites": [["Sr", "8i", 0, 0, 0.3714], ["Pt", "4a", 0, 0, 0], ["Pt", "8e", 0.25, 0.25, 0], ["Pt", "8f", 0.25, 0.25, 0.25], ["Ga", "16m", 0, 0.1623, 0.1281]], "relaxed_in": "r²SCAN", "starting_structure": "a calculated one from the Alexandria database"}, "ground_state": {"method": "r²SCAN", "program": "dft", "energy_above_hull_meV_per_atom": 23, "magnetic_order": "none"}, "notes_on_the_results": {"notes": ["At Pt1, a coarser mesh of k-points changes the gradient by 11%.", "By Löwdin's projections in the DFT code, Pt1's d orbitals hold 8.98 electrons, and dxy + dx²−y² − (dxz + dyz)/2 − dz² is −0.19, with z along the axis of Vzz; Pt2's d orbitals hold 9.03 electrons, and dxy + dx²−y² − (dxz + dyz)/2 − dz² is +0.14, with z along the axis of Vzz; Pt3's d orbitals hold 9.04 electrons, and dxy + dx²−y² − (dxz + dyz)/2 − dz² is −0.19, with z along the axis of Vzz. These counts move charge from anions to cations, so they compare only between sites with like neighbours, and to about 0.03 electron. A positive imbalance makes Vzz more positive, but uneven p orbitals, which aren't counted, often outweigh it.", "The gradient at Pt1, Pt2 and Pt3 is what is left of large parts that cancel.", "At Sr and Ga, a coarser mesh of k-points may change the gradient by up to a quarter, or by 0.04 × 10²¹ V/m² where it is small.", "We haven't compared a gradient at Pt1, Pt2 and Pt3 with measurement, so the known error doesn't cover it."]}, "run_times": {"this_property": ["r²SCAN single point with electric field gradients (11 atoms, 1,152 k-points): 1.8 min on 4 vCPUs (Intel Xeon).", "r²SCAN single point with electric field gradients on a coarser k-mesh as a check (11 atoms, 480 k-points): 34 s on 4 vCPUs (Intel Xeon).", "r²SCAN single point (11 atoms, 480 k-points): 15 s on 16 vCPUs (AMD EPYC).", "Together these used 13 vCPU-minutes."]}}